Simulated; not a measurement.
{"formula": "C6H4CaN2O5", "space_group": "P2_1/c", "property": "relaxed structure and formation energy", "method": {"name": "r²SCAN+rVV10", "program": "dft", "known_error": "On molecular and organic crystals with hydrogen in our tests, none with a Hubbard U, it put 14 formation energies 0.1 eV per atom below their measured enthalpies, and made volumes 5% too small, on average. Its competing phases and elements may have used any of our builds. Put on one zero, their energies agreed within 0.13 meV per atom in nine of ten, but about one magnetic run in fifty ended in another state."}, "notes": ["The hull is built from a list of measured and predicted phases of these elements, in the same method. Most of those were relaxed by a learned potential and then loosely by DFT, which in a few left the potential's cell as it was.", "The formation energy leaves out zero-point energy, which matters with so much hydrogen.", "An organic compound can lie far above the hull and still keep, since its bonds change only over high barriers.", "The groups are judged by their atoms' distances, and leave out bonds to metals.", "A label such as C1 counts that element's sites, in the structure's order.", "The formation energy is relative to fcc Ca, graphite, O₂ molecules, N₂ molecules and H₂ molecules.", "Our list of phases has no other structure of this formula, so none was compared.", "The gap in r²SCAN+rVV10 is typically 20 to 30% too narrow, by our tests."], "values": {"formation_energy_eV_per_atom": -0.879, "energy_above_hull_meV_per_atom": 193, "cohesive_energy_eV_per_atom": 5.41, "band_gap_eV": 2.92, "gap_is_direct": true, "least_direct_gap_eV": 2.92, "density_g_per_cm3": 1.95, "volume_Å3_per_atom": 10.62, "magnetic_order": "none", "covalent_groups_of_non_metals_per_formula_unit": {"C6H2N2O4": 1, "H2O": 1}, "dimensions_of_bonding": 3, "is_polar": false, "nearest_neighbours_Å": {"O–H": 0.96, "C–H": 1.09, "C–O": 1.24, "C–N": 1.33, "Ca–O": 2.3}, "neighbours": {"Ca": "6 O at 2.30 to 2.48 Å and 1 N at 2.58 Å [distorted CaO₆N pentagonal bipyramid]", "C1 and C6": "2 O at 1.24 to 1.26 Å (125 to 126° apart) and 1 C at 1.51 Å", "C2 and C4": "1 N at 1.34 Å and 2 C at 1.40 to 1.51 Å", "C3 and C5": "1 H at 1.09 Å, 1 N at 1.33 Å and 1 C at 1.39 Å (N–C–C 121°)", "O1, O2 and O5": "1 C at 1.24 to 1.26 Å and 1 Ca at 2.30 to 2.37 Å", "O3": "1 C at 1.26 Å and 2 Ca at 2.35 and 2.48 Å", "O4": "2 H at 0.96 and 0.99 Å (108° apart) and 1 Ca at 2.36 Å", "N1": "2 C at 1.33 and 1.34 Å (119° apart) and 1 Ca at 2.58 Å", "N2": "2 C at 1.33 and 1.34 Å (118° apart)", "H1 and H4": "1 C at 1.09 Å", "H2": "1 O at 0.96 Å, with 1 O to the side at 2.19 Å (O–H···O 109°)", "H3": "1 O at 0.99 Å, facing 1 N at 1.74 Å (O–H···N 172°)"}, "shortest_distances_of_other_pairs_Å": {"Ca–Ca": 3.83}, "lowest_mixture_of_other_formulas": [{"formula": "CaCO3", "space_group": "Pnma", "share_of_atoms": 0.278, "formation_energy_eV_per_atom": -2.484, "structure_is_from": "the Materials Project"}, {"formula": "NH4HCO3", "space_group": "Pccn", "share_of_atoms": 0.278, "formation_energy_eV_per_atom": -0.965, "structure_is_from": "the Materials Project"}, {"formula": "C", "share_of_atoms": 0.236}, {"formula": "NH4CH2O2N", "space_group": "Ibam", "share_of_atoms": 0.153, "formation_energy_eV_per_atom": -0.731, "structure_is_from": "the Materials Project"}, {"formula": "N2", "space_group": "P4_2/mnm", "share_of_atoms": 0.056, "formation_energy_eV_per_atom": -0.047, "structure_is_from": "the Materials Project"}], "energy_above_that_mixture_meV_per_atom": 193}, "measured": ["Measured at 298 K: a = 6.811 Å, b = 12.047 Å, c = 10.766 Å and β = 115.84° (Yang et al., Acta Crystallographica E, 2011; COD 2232638). The relaxed volume is 3.9% smaller. In the measured cell, the relaxed fractional coordinates put every atom but H within 0.10 Å of its measured place, and every H within 0.22 Å. A measured place of H is often rough, above all where it was found with X-rays, which hardly see H and put it too near the atom that it is bonded to.", "Measured: volume 11.04 Å³/atom (298 K, diffraction)."], "structure": {"cell": {"a": 6.744, "b": 12.01, "c": 10.282, "beta": 113.39}, "sites": [["Ca", "4e", 0.1394, 0.0847, 0.4028], ["C", "4e", 0.0654, 0.6866, 0.7729], ["C", "4e", 0.1602, 0.73, 0.3923], ["C", "4e", 0.2037, 0.5456, 0.456], ["C", "4e", 0.2992, 0.7408, 0.0303], ["C", "4e", 0.349, 0.5748, 0.591], ["C", "4e", 0.351, 0.6228, 0.0843], ["O", "4e", 0.0573, 0.2251, 0.8454], ["O", "4e", 0.1222, 0.5873, 0.7986], ["O", "4e", 0.1976, 0.5621, 0.0836], ["O", "4e", 0.2966, 0.1992, 0.6045], ["O", "4e", 0.4556, 0.0945, 0.3675], ["N", "4e", 0.1132, 0.6231, 0.3575], ["N", "4e", 0.3966, 0.6809, 0.6268], ["H", "4e", 0.1594, 0.0403, 0.9248], ["H", "4e", 0.2632, 0.2251, 0.0727], ["H", "4e", 0.406, 0.2, 0.7035], ["H", "4e", 0.4261, 0.5132, 0.6729]], "relaxed_in": "r²SCAN+rVV10", "before_relaxation": {"source": "a measured one from the Crystallography Open Database", "space_group": "P2_1/c", "cell": {"a": 6.811, "b": 12.047, "c": 10.766, "beta": 115.84}, "sites": [["Ca", "4e", 0.1381, 0.0834, 0.4025], ["C", "4e", 0.0636, 0.6887, 0.7768], ["C", "4e", 0.1618, 0.728, 0.3939], ["C", "4e", 0.2067, 0.5448, 0.4576], ["C", "4e", 0.2969, 0.7426, 0.0307], ["C", "4e", 0.3435, 0.5742, 0.5909], ["C", "4e", 0.3496, 0.6238, 0.0819], ["O", "4e", 0.0577, 0.227, 0.8393], ["O", "4e", 0.1154, 0.5893, 0.8038], ["O", "4e", 0.1974, 0.565, 0.0829], ["O", "4e", 0.3021, 0.2013, 0.5981], ["O", "4e", 0.4585, 0.0932, 0.3761], ["N", "4e", 0.1168, 0.6211, 0.3581], ["N", "4e", 0.3915, 0.6801, 0.6283], ["H", "4e", 0.178, 0.026, 0.936], ["H", "4e", 0.281, 0.24, 0.074], ["H", "4e", 0.393, 0.198, 0.681], ["H", "4e", 0.409, 0.521, 0.664]]}}, "notes_on_the_results": {"notes": ["DFT reaches this structure both by itself and after a learned potential has taken the relaxation's first steps. No distortion of lower symmetry was looked for, except any that an order of spins or orbitals brings, so the crystal may be unstable against one.", "Through its 6 O and 1 N, Ca shares an edge with 1 Ca. That count leaves out C.", "No moments survive from a start with parallel spins.", "The band gap is direct, at the zone-boundary point k = (0.5, 0, 0). Here k is in the reciprocal axes of the conventional cell."]}, "run_times": {"relaxation_and_ground_state": ["The learned potential PET-MAD, first guess at the structure, which DFT may not use (72 atoms): 44 s on 4 vCPUs (AMD EPYC).", "r²SCAN+rVV10 single point, 3 runs (72 atoms): from 15 s (12 k-points, spin-polarised) to 22 s (48 k-points) on 16 vCPUs (AMD EPYC), summing to 56 s.", "r²SCAN+rVV10 relaxation, 2 runs (72 atoms, 12 k-points): 26 s (9 steps) and 32 s (11 steps) on 16 vCPUs (AMD EPYC).", "r²SCAN+rVV10 single point with band energies, 3 runs (72 atoms, 12 k-points): from 23 s (bands at 26 k-points) to 33 s (bands at 48 k-points) on 16 vCPUs (AMD EPYC), summing to 80 s.", "Together these used 55 vCPU-minutes."]}}